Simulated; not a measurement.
{"formula": "Tl3CeCl7", "space_group": "Cm", "property": "band gap", "method": {"name": "HSE06, without phonons or spin–orbit coupling, but for the values that name the coupling", "program": "dft", "known_error": "In our three tests on gaps that end in an empty f level, HSE06 without spin–orbit coupling lay 0 to 1.1 eV above the measured optical gap."}, "notes": ["The change that spin–orbit coupling makes to the gap is from HSE06 made self-consistent with it.", "In our tests on five halides of Tl or Pb, HSE06's gap with the coupling was 0.4 to 1.0 eV narrower than the measured one.", "Coordinates of k are in the reciprocal axes of the conventional cell."], "caution": "The crystal's structure or ground state is in some doubt; see the notes after the results.", "values": {"band_gap_eV": 1.89, "gap_type": "indirect, but nearly direct", "valence_top_at": "zone-boundary point k = (0.5, 0.5, 0)", "conduction_bottom_at": "Γ", "least_direct_gap_eV": 1.91, "least_direct_gap_at": "zone-boundary point k = (0.5, 0.5, 0)", "band_gap_with_spin_orbit_eV": 1.74, "least_direct_gap_with_spin_orbit_eV": 1.75}, "structure": {"cell": {"a": 8.968, "b": 10.507, "c": 7.331, "beta": 110.27}, "sites": [["Tl", "2a", 0, 0, 0], ["Tl", "4b", 0.0765, 0.245, 0.4477], ["Ce", "2a", 0.4957, 0, 0.9163], ["Cl", "2a", 0.1724, 0, 0.7064], ["Cl", "2a", 0.3845, 0, 0.2073], ["Cl", "2a", 0.6645, 0, 0.6769], ["Cl", "4b", 0.2256, 0.3414, 0.1409], ["Cl", "4b", 0.419, 0.2365, 0.7569]], "relaxed_in": "r²SCAN+rVV10", "starting_structure": "a calculated one from the Alexandria database"}, "ground_state": {"method": "r²SCAN+rVV10", "program": "dft", "energy_above_hull_meV_per_atom": 34, "band_gap_eV": 1.03, "band_gap_with_spin_orbit_eV": 0.91, "magnetic_order": "none"}, "notes_on_the_results": {"notes": ["The remaining notes are on the crystal's structure and ground state.", "The crystal's relaxation moved far from the starting structure."]}, "run_times": {"this_property": ["HSE06 single point with band energies, 2 runs (11 atoms): 27 s (12 k-points, bands at 1 k-point) and 2.7 min (45 k-points, bands at 5 k-points) on 16 vCPUs.", "HSE06+SOC single point with band energies (11 atoms, 12 k-points, bands at 1 k-point): 3.9 min on 16 vCPUs (Intel Xeon).", "Together these used 1.9 vCPU-hours."]}}